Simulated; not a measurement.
{"formula": "PbIrCl6", "space_group": "P-1", "property": "Mössbauer parameters", "of": {"nucleus": "193Ir"}, "method": {"name": "r²SCAN+rVV10", "program": "dft", "known_error": "These runs use the DFT code's usual PAW data, as the ground state did."}, "notes": ["The hyperfine field rests on the calculated magnetic order, leaves out its orbital and dipolar parts, which can be as large, and isn't given as a value. It has hardly been tested at this nucleus, and may be several times off.", "Spin–orbit coupling is left out, which can move the gradients at and beside Pb and Ir. In our tests it moved some heavy elements' by next to nothing, and Bi's in Bi₂Se₃ by over half.", "The gradients are those of the magnetic state, whose order, uneven filling of the orbitals or slight distortion can give a site a gradient or an asymmetry that the structure's symmetry forbids.", "The gradient at Ir depends on how its open d shell is filled, which spin–orbit coupling, left out here, can change. In our tests on four salts of Fe with nearly degenerate d orbitals, the splittings were mostly 1.6 to 3 times too large.", "The remaining notes are on the crystal's structure and ground state.", "Without a U, the gap in r²SCAN+rVV10 of a compound with moments on an open d shell can be several times too narrow.", "The magnetic orders were compared without spin–orbit coupling, which is strong on Ir, and can change which is lowest.", "r²SCAN+rVV10 can choose the wrong magnetic order, or give one to a crystal that really has none."], "caution": "The crystal's structure or ground state is in some doubt; see the notes after the results.", "structure": {"cell": {"a": 6.235, "b": 6.3, "c": 10.225, "alpha": 88.15, "beta": 87.53, "gamma": 82.96}, "sites": [["Pb", "2i", 0.0687, 0.4821, 0.7585], ["Ir", "1a", 0, 0, 0], ["Ir", "1h", 0.5, 0.5, 0.5], ["Cl", "2i", 0.0991, 0.0516, 0.2115], ["Cl", "2i", 0.1641, 0.6991, 0.4885], ["Cl", "2i", 0.2059, 0.6625, 0.007], ["Cl", "2i", 0.3002, 0.1462, 0.9152], ["Cl", "2i", 0.3405, 0.2028, 0.5696], ["Cl", "2i", 0.4958, 0.402, 0.2802]], "relaxed_in": "r²SCAN+rVV10", "starting_structure": "a guess, made by putting other elements into another crystal's structure, and relaxing or resizing it with learned potentials"}, "values": {"sites": {"Ir1": {"isomer_shift_mm_per_s": -1.07, "quadrupole_splitting_mm_per_s": -4.25, "Vzz_1e21_V_per_m2": -27.4, "asymmetry": 0.17, "Vzz_axis": "at 86° to its shortest bond (to Cl)", "contact_hyperfine_field_T": null}, "Ir2": {"isomer_shift_mm_per_s": -1.04, "quadrupole_splitting_mm_per_s": -3.96, "Vzz_1e21_V_per_m2": -25.7, "asymmetry": 0.06, "Vzz_axis": "towards a neighbouring Cl", "contact_hyperfine_field_T": null}}, "mean_isomer_shift_mm_per_s": -1.05}, "ground_state": {"method": "r²SCAN+rVV10", "program": "dft", "energy_above_hull_meV_per_atom": 0, "magnetic_order": "antiferromagnetic", "kind_of_order_is_decided_in_this_method": false}, "notes_on_the_results": {"notes": ["The parameters are for atoms at rest. Velocities are for the γ ray of 73 keV. The splitting has the sign of eQVzz, for the ground level's tabulated quadrupole moment Q of +751 mb (Stone, IAEA, INDC(NDS)-0833, 2021). A site's number counts its element's sites in the structure's order.", "At Ir1 the calculation gives a contact hyperfine field of size 22.3 T.", "At Ir2 the calculation gives a contact hyperfine field of size 22.8 T.", "By Löwdin's projections in the DFT code, Ir1's d orbitals hold 7.42 electrons, and dxy + dx²−y² − (dxz + dyz)/2 − dz² is −0.44, with z along the axis of Vzz; Ir2's d orbitals hold 7.42 electrons, and dxy + dx²−y² − (dxz + dyz)/2 − dz² is −0.42, with z along the axis of Vzz. These counts move charge from anions to cations, so they compare only between sites with like neighbours, and to about 0.03 electron. A positive imbalance makes Vzz more positive, but uneven p orbitals, which aren't counted, often outweigh it.", "The isomer shift is against Ir metal, from the density at the nucleus by a straight line that is fitted to the measured shifts of 7 sites. So few sites make the known error itself unsure, and five of them are complex ions, which we calculated in salts of our own choice.", "The remaining notes are on the crystal's structure and ground state.", "The crystal's relaxation began in space group C2/c with 16 atoms in the primitive cell, and didn't keep that symmetry.", "The magnetic order is undecided, since the lowest states are too close to rank with confidence.", "We don't give the band gap with spin–orbit coupling, which is in doubt."]}, "run_times": {"this_property": ["r²SCAN+rVV10 single point with electric field gradients (32 atoms, 128 k-points, spin-polarised): 5.5 min on 16 vCPUs (Intel Xeon).", "r²SCAN+rVV10 single point (32 atoms, 128 k-points, spin-polarised): 6.4 min on 16 vCPUs (Intel Xeon).", "Together these used 3.2 vCPU-hours."]}}